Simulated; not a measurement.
{"material": "amorphous Si₇₃Ca₂₇ oxynitride with 35% N", "family": "silicate glasses and oxynitrides", "design": {"base": "Si", "second": "Ca", "second_percent": 27, "third": null, "third_percent": 0, "fourth": null, "fourth_percent": 0, "nitrogen": 35}, "nominal_atomic_percent": {"Ca": 10.92, "N": 20.84, "O": 38.71, "Si": 29.53}, "method": "One cell of this glass, which learned potentials quenched from the melt and DFT then relaxed. One cell's values scatter about the glass's. Springs kept the hot anions from pairing. So fast a quench leaves more disorder than a real glass has, and the composition may really crystallise or unmix. VASP then calculated the cells in r²SCAN+rVV10 at one k-point, without spin. A cell counts as relaxed if no force is over 0.15 eV/Å. A learned potential proposes how the ions follow a strain or a field, and directions in which it slides are pinned. That can leave one cell's modulus a fifth too high. The moduli are Voigt's averages, an upper bound. Neighbours are counted within 1.32 times the cation's usual distance to its three nearest anions, and their means are over the cations. The mean bond length averages each kind of bond's median. The formation energy is from the elements' crystals and molecules, whose runs had their own cutoff and k-meshes, with no correction. The electrons' responses are plain r²SCAN's. The spectrum is of independent electrons on a finer mesh, with the empty bands raised by HSE06's shift. Tauc's line is fitted where α is 30,000 to 200,000 per cm, and no gap is given where it ends well below the cells' lowest transitions. The index is at 633 nm, from ε∞ in a finite field, with that spectrum's dispersion.", "check_against_measurements": {"summary": "Against measurements on dense films and bulk glasses of oxides and oxynitrides, this method's mean error, and its root-mean-square error in a change, were: density 1% low and 5% (45 cases); Young's modulus 18% low and 21% (29 cases); index 1% high and 3% (34 cases); dielectric constant κ 3% low and 37% (76 cases); Tauc gap 13% low and 23% (31 cases, and 1 with no value). Over amorphous materials of all sorts, they were 1% high and 2% for 50 bond lengths, and 1% high and 13% for 53 coordination numbers. No formation energy or thermal conductivity was compared.", "properties": {"density": {"bar": "met", "least_change_taken_as_resolved": "12%"}, "Young's modulus": {"bar": "missed, with an error in a change of 21% (23% among films), against a bar of 11% and 64% for predicting no change", "least_change_taken_as_resolved": "26%"}, "refractive index": {"bar": "missed, with an error in a change of 4.1% among films, against a bar of 3.5% and 19% for predicting no change", "least_change_taken_as_resolved": "7%"}, "dielectric constant κ": {"bar": "missed, with an error in a change of 37% (45% among films), against a bar of 15% and 90% for predicting no change", "least_change_taken_as_resolved": "45%"}, "Tauc gap": {"bar": "missed, with an error in a change of 23%, against a bar of 9% and 39% for predicting no change", "least_change_taken_as_resolved": "26%"}, "mean bond length": {"bar": "missed, with an error in a change of 2.7% among films, against a bar of 2% and 22% for predicting no change", "least_change_taken_as_resolved": "4%"}, "mean coordination number": {"bar": "missed, with an error in a change of 13% (15% among films), against a bar of 10% and 69% for predicting no change", "least_change_taken_as_resolved": "17%"}}}, "atoms_in_the_cell": {"Ca": 11, "N": 20, "O": 37, "Si": 28}, "density_g_per_cm3": 2.851, "youngs_modulus_gpa": 106.847, "mean_coordination": 4.615, "mean_bond_length_angstrom": 1.973, "formation_energy_ev_per_atom": -2.393, "static_dielectric_constant": 9.046, "refractive_index": 1.761, "tauc_gap_ev": 5.23, "bulk_modulus_gpa": 87.526, "shear_modulus_gpa": 41.204, "electronic_dielectric_constant": 3.036, "hse06_gap_between_levels_at_gamma_ev": 4.465, "failures": [], "structure_from_the_learned_potential": {"cubic_cell_side_angstrom": 10.708, "positions_angstrom": {"Ca": [[8.372, 5.571, 5.073], [4.813, 10.382, 1.365], [2.49, 0.596, 5.243], [5.038, 8.126, 9.574], [8.992, 6.765, 8.085], [3.244, 6.084, 1.368], [7.988, 1.23, 0.961], [10.656, 0.408, 8.344], [7.121, 5.923, 1.542], [6.146, 1.966, 5.89], [5.223, 6.632, 5.783]], "N": [[0.985, 3.181, 1.341], [9.341, 2.488, 2.584], [0.981, 9.356, 9.873], [4.306, 4.251, 2.348], [6.353, 10.361, 10.035], [2.782, 3.808, 9.856], [1.913, 6.774, 3.138], [7.068, 9.951, 5.739], [5.157, 7.573, 1.301], [3.586, 4.716, 5.266], [3.779, 10.115, 9.692], [9.089, 10.225, 10.349], [9.966, 9.644, 6.446], [2.027, 8.02, 5.74], [0.149, 4.441, 9.075], [8.83, 2.634, 9.973], [2.363, 5.494, 7.589], [1.988, 6.563, 10.08], [10.633, 9.138, 1.811], [0.638, 7.592, 7.74]], "O": [[4.956, 2.586, 4.045], [5.723, 1.716, 1.532], [4.547, 10.647, 5.309], [8.026, 5.121, 9.472], [10.575, 4.807, 3.232], [7.9, 8.902, 8.163], [6.988, 3.625, 2.643], [2.415, 10.081, 1.2], [4.224, 7.897, 4.009], [7.901, 3.25, 5.037], [5.08, 8.484, 7.121], [7.341, 1.074, 3.7], [9.789, 2.399, 7.485], [6.647, 5.642, 7.252], [0.704, 5.817, 5.422], [7.141, 3.096, 7.862], [1.634, 1.226, 9.985], [8.685, 9.527, 3.592], [9.501, 4.734, 0.871], [3.895, 3.203, 7.448], [8.117, 0.681, 8.174], [8.266, 7.501, 6.086], [8.404, 7.677, 1.627], [1.322, 3.323, 6.676], [2.994, 1.881, 1.315], [2.116, 9.474, 3.656], [6.482, 6.744, 3.686], [9.56, 4.898, 6.859], [9.952, 7.217, 3.757], [4.768, 1.939, 9.562], [6.123, 9.456, 3.103], [10.088, 7.576, 10.121], [1.066, 0.814, 2.896], [5.409, 4.484, 9.307], [1.668, 10.355, 7.07], [2.39, 2.768, 3.841], [5.399, 0.401, 7.586]], "Si": [[0.811, 9.038, 6.653], [0.928, 7.689, 9.433], [5.464, 2.993, 2.449], [4.24, 3.351, 9.046], [5.062, 0.363, 9.188], [2.065, 2.593, 0.121], [2.268, 10.372, 10.267], [10.191, 9.101, 0.122], [3.763, 3.797, 3.902], [8.429, 2.234, 8.421], [1.278, 9.98, 2.361], [5.536, 7.843, 2.913], [1.828, 2.173, 2.453], [10.22, 3.763, 2.024], [7.826, 10.135, 9.263], [0.532, 6.178, 3.82], [1.785, 5.137, 9.226], [2.586, 7.948, 4.12], [9.387, 4.203, 10.041], [7.277, 10.169, 4.05], [2.795, 4.154, 6.615], [5.417, 9.888, 6.425], [10.601, 3.832, 7.393], [8.033, 2.631, 3.581], [6.801, 4.611, 8.425], [1.503, 6.635, 6.604], [9.352, 8.33, 2.702], [8.396, 9.044, 6.488]]}}, "structure_relaxed_by_dft": {"cubic_cell_side_angstrom": 10.694, "positions_angstrom": {"Ca": [[8.373, 5.56, 5.044], [4.817, 10.371, 1.347], [2.462, 0.62, 5.254], [5.032, 8.118, 9.539], [8.994, 6.751, 8.058], [3.25, 6.089, 1.361], [7.982, 1.22, 0.962], [10.623, 0.396, 8.344], [7.117, 5.922, 1.54], [6.122, 1.984, 5.888], [5.249, 6.642, 5.77]], "N": [[0.989, 3.187, 1.342], [9.338, 2.478, 2.587], [0.967, 9.334, 9.866], [4.309, 4.255, 2.338], [6.332, 10.334, 10.019], [2.777, 3.791, 9.836], [1.921, 6.769, 3.133], [7.043, 9.931, 5.731], [5.143, 7.578, 1.289], [3.601, 4.73, 5.258], [3.764, 10.093, 9.671], [9.07, 10.201, 10.335], [9.945, 9.622, 6.464], [2.039, 8.005, 5.738], [0.148, 4.436, 9.052], [8.816, 2.63, 9.955], [2.378, 5.477, 7.585], [1.984, 6.545, 10.077], [10.62, 9.129, 1.818], [0.654, 7.574, 7.734]], "O": [[4.955, 2.587, 4.032], [5.733, 1.713, 1.519], [4.518, 10.644, 5.301], [8.013, 5.115, 9.453], [10.544, 4.811, 3.232], [7.873, 8.871, 8.155], [6.99, 3.629, 2.627], [2.409, 10.061, 1.198], [4.231, 7.891, 4.006], [7.865, 3.259, 5.031], [5.063, 8.477, 7.116], [7.32, 1.08, 3.698], [9.773, 2.388, 7.463], [6.637, 5.647, 7.244], [0.724, 5.802, 5.415], [7.125, 3.093, 7.846], [1.619, 1.217, 9.983], [8.673, 9.52, 3.608], [9.49, 4.733, 0.864], [3.912, 3.187, 7.426], [8.101, 0.671, 8.165], [8.24, 7.482, 6.068], [8.406, 7.678, 1.63], [1.336, 3.307, 6.667], [3.0, 1.875, 1.324], [2.112, 9.467, 3.667], [6.485, 6.741, 3.671], [9.547, 4.886, 6.835], [9.952, 7.221, 3.772], [4.762, 1.929, 9.56], [6.113, 9.448, 3.096], [10.067, 7.547, 10.11], [1.073, 0.821, 2.911], [5.397, 4.477, 9.293], [1.655, 10.347, 7.071], [2.392, 2.783, 3.845], [5.392, 0.408, 7.573]], "Si": [[0.811, 9.016, 6.65], [0.925, 7.67, 9.428], [5.462, 2.993, 2.434], [4.231, 3.337, 9.034], [5.047, 0.358, 9.173], [2.065, 2.585, 0.126], [2.256, 10.347, 10.251], [10.16, 9.07, 0.132], [3.769, 3.808, 3.892], [8.414, 2.225, 8.405], [1.28, 9.973, 2.367], [5.53, 7.839, 2.903], [1.828, 2.183, 2.458], [10.204, 3.763, 2.021], [7.805, 10.11, 9.251], [0.54, 6.171, 3.817], [1.784, 5.123, 9.214], [2.591, 7.941, 4.119], [9.377, 4.198, 10.022], [7.26, 10.163, 4.048], [2.809, 4.148, 6.6], [5.398, 9.883, 6.412], [10.592, 3.819, 7.372], [8.024, 2.629, 3.576], [6.788, 4.609, 8.413], [1.523, 6.617, 6.601], [9.347, 8.329, 2.717], [8.371, 9.026, 6.479]]}}, "run_times": ["melt and quench on the learned potential PET-MAD-S 1.6 (with VASP's single points, to correct its pressure), 6 runs (96 to 104 atoms): 5,140 to 7,930 s each on 4 vCPUs (AMD EPYC).", "r²SCAN+rVV10 relaxation in VASP, 6 runs (96 to 104 atoms): 212 to 622 s each on 16 vCPUs (AMD EPYC, Intel Xeon).", "r²SCAN response to a field in VASP, 4 runs (96 to 104 atoms): 762 to 2,087 s each on 16 vCPUs (AMD EPYC, Intel Xeon).", "r²SCAN+rVV10 force constants in VASP, 4 runs (96 to 104 atoms): 599 to 1,111 s each on 16 vCPUs (AMD EPYC, Intel Xeon).", "r²SCAN+rVV10 elastic constants in VASP, 6 runs (96 to 104 atoms): 838 to 1,566 s each on 16 vCPUs (AMD EPYC, Intel Xeon).", "HSE06 levels in VASP, 4 runs (96 to 104 atoms): 146 to 227 s each on 16 vCPUs (AMD EPYC).", "r²SCAN optical spectrum in VASP, 4 runs (96 to 104 atoms): 575 to 760 s each on 16 vCPUs (AMD EPYC, Intel Xeon)."]}